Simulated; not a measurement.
{"fragment": "SiH", "formula": "SiH", "face": "Ru(10-15)", "about": "Part of a network of reactions for the thermal atomic layer deposition of Ru on itself. The slab was cut from the crystal at rev-vdW-DF2's lattice (a = 2.711, c = 4.276 Å), and is 7.2 Å thick, with its lowest 50% of atoms held. It has narrow (0001) terraces, between steps of both close-packed sorts. In rev-vdW-DF2's tests of this slab with Cl, CO and an adatom, a finer k-mesh than the energies' moved an energy of adsorption by up to 0.01 eV (0.6%), a wider cell (where the site was the same) by 0.01 eV (0.6%), and more held layers by 0.13 eV (7.0%), where the percentages are of those energies' mean size.", "method": "Plane-wave PAW DFT. rev-vdW-DF2 made the structures and vibrations, from starts that learned potentials proposed, and r²SCAN+rVV10, optB88-vdW and RPBE are single points on those structures. optB88-vdW is close kin to rev-vdW-DF2, so their agreement shows little, and RPBE has no dispersion, so it binds large fragments too weakly. A star marks what is adsorbed. Each fragment is alone in its cell on a clean face, where a film that grows is crowded and rough. Energies are electronic, with no zero-point energy unless they say so. The slab is Ru80, with its lowest 40 atoms held, in a cell of 1.35 nm² by 22.5 Å, with a dipole correction. Its k-mesh is 2×2 shifted for structures and 3×3 for energies, which are extrapolated from a Gaussian smearing of 0.2 eV. Each energy had a search for lower electronic states. rev-vdW-DF2's also tested for a magnet, and the other methods have spin only where it found one. Free molecules and solids were relaxed in rev-vdW-DF2 too, in cells and meshes of their own, and each method has one cutoff for them and the slab. Atoms count as bonded within 1.22 times the sum of their covalent radii plus 0.1 Å, and hollows of different stacking aren't told apart. Wavenumbers are with the slab held still, so by the reduced mass the stretch of a bond to one of its atoms is too low, by up to about half where that atom is much the lighter.", "search": "The learned potential PET-MAD relaxed 32 starts, which were made by docking it at random sites. It then tried 16 changes to the lowest. Another learned potential relaxed 48 more starts. DFT relaxed 2 of the proposed structures.", "known_errors": ["Against 9 binding energies of H, O and small molecules on Ru, Rh and Ir, derived from measurements, the mean absolute error was 0.33 eV (29% of the mean size) in rev-vdW-DF2, 0.49 (43%) in r²SCAN+rVV10, 0.33 (29%) in optB88-vdW and 0.29 (25%) in RPBE. In rev-vdW-DF2, all of them were too strong. RPBE's error is mostly that of NH₃ and two alkanes, which it binds too weakly or not at all. In rev-vdW-DF2, 7 differences between them of over 0.2 eV (0.61 on average) were 25% off, and 100% had the right sign. So rev-vdW-DF2 missed our pass mark (0.2 eV and 25%, with differences under 50% off and 85% right in sign). Trends between faces are barely tested. No measured case had a halogen, a precursor or a large ligand, or was on Mo or a compound.", "A random 75 early fragments were searched again, about three times as hard and from another seed. In rev-vdW-DF2 that found a state over 0.1 eV lower (3% of a mean formation energy) in 6 of them, by at most 0.8 eV. The larger ones among them had had about 50 to 65 starts on PET-MAD, where later ones have 112."], "first_starts_that_became_something_else_on_PET-MAD": {"H* + Si*": 15}, "formation_energy_eV": {"reaction": "SiH4(g) → SiH* + 1.5 H2(g)", "rev-vdW-DF2": -2.53, "r²SCAN+rVV10": -2.76, "optB88-vdW": -2.31, "RPBE": -2.06, "range": "0.70 eV, 29% of their mean size (0.45 eV without RPBE)", "signs": "agree"}, "in_rev-vdW-DF2": {"bonded": "Si to 5 Ru; H to 1 Ru", "bonds_to_the_slab_Å": {"Si1–Ru(s)": [2.41, 2.41, 2.53, 2.53, 2.6], "H2–Ru(s)": [1.78]}, "own_bonds_Å": {"Si1–H2": 1.76}, "bader_charge_e": 0.21, "bader_charges_e": {"Si1": 0.6, "H2": -0.39}, "work_function_eV": {"clean": 4.87, "with_it": 4.88}, "d_band_centre_of_the_bonded_atoms_when_clean_eV": -1.45, "largest_move_of_a_slab_atom_Å": 0.14, "wavenumbers_cm-1": "234 241 300 415 665 1354", "poses_and_their_eV_above_it_on_the_structures_mesh": [["Si to 5 Ru; H to 1 Ru", 0.0], ["Si to 5 Ru", 0.02]], "structure_Å": "Si1 0.00 0.00 0.40; H2 -1.65 -0.18 0.99; Ru(s) -0.02 -1.43 -1.54; Ru(s) -0.33 1.39 -1.54; Ru(s) -2.37 -0.25 -0.63; Ru(s) 2.20 -1.13 -0.11; Ru(s) 1.91 1.58 -0.11"}, "run_times": ["a search for a fragment's poses with the learned potential PET-MAD (82 atoms): 112 s on 16 vCPUs (AMD EPYC).", "relaxations with a learned potential, and not DFT (82 atoms): 8 s on one shared H100.", "rev-vdW-DF2 relaxation of a slab, 3 runs (80 to 82 atoms): 45 to 250 s each on 16 vCPUs (AMD EPYC, Intel Xeon).", "rev-vdW-DF2 single point on a slab, with a search for lower electronic states, 3 runs (80 to 82 atoms): 29 to 546 s each on 16 vCPUs (AMD EPYC, Intel Xeon).", "r²SCAN+rVV10 single point on a slab, with a search for lower electronic states, 2 runs (80 to 82 atoms): 156 to 565 s each on 16 vCPUs (AMD EPYC, Intel Xeon).", "optB88-vdW single point on a slab, with a search for lower electronic states, 2 runs (80 to 82 atoms): 53 to 54 s each on 16 vCPUs (AMD EPYC).", "RPBE single point on a slab, with a search for lower electronic states, 2 runs (80 to 82 atoms): 37 to 65 s each on 16 vCPUs (AMD EPYC, Intel Xeon).", "rev-vdW-DF2 force constants of an adsorbate by finite differences in the DFT code (82 atoms): 923 s on 16 vCPUs (Intel Xeon)."]}